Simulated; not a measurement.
{"title": "Further dissociation, on bare W(110): first WF₆ dissociates at its bond to F; and in this step the fragment gives F to the face", "sort": "further dissociation", "process": "Steps of this sort occur in chemical vapour and atomic layer deposition. These molecules and this surface are one of many combinations that were calculated for comparison, and need not be a working process.", "equation": "WF₅* → WF₄* + F*", "notation": "A star marks what is bound to the surface.", "surface": "bare W(110), carrying the product of WF₆ → WF₅* + F*. Its W atom is bonded to four W of the face's own", "molecules": ["WF₆, tungsten hexafluoride"], "series": [{"series": "on several surfaces: first WF₆ dissociates at its bond to F; and in this step the fragment gives F to the face", "what_changes": "the surface", "here": "bare W(110)"}, {"series": "on bare W(110): first WL₆ dissociates at its bond to L; and in this step the fragment gives L to the face", "what_changes": "the ligand L", "here": "F"}, {"series": "on bare W(110): WF₆ loses one F after another, the first as it arrives from the gas", "what_changes": "the number of ligands already lost", "here": 1}], "method": {"slab": "The slab was cut from the bulk crystal, with 4 atomic layers. The lowest 2 are held at the bulk's places. The cell has r²SCAN+rVV10's own lattice constants. For this record DFT relaxed all but the 32 held atoms of the slab's 71 (W₆₅F₆), in a periodic cell of 10.95 by 10.95 Å at 109° (1.13 nm²) that is 22.5 Å high.", "dft": "Plane-wave PAW DFT in our DFT code, with a cutoff of 570 eV (around which the plane waves fade out), a 3×3 mesh of k-points centred on Γ, Gaussian smearing of 0.2 eV and a dipole correction. Structures were converged on r²SCAN+rVV10's own forces, to 0.03 eV/Å unless a doubt says otherwise, by our optimiser, in which a learned potential only chooses the next point. Each energy is then a single point with a search for lower electronic states, magnetic ones included. The values in rev-vdW-DF2 and RPBE are such single points on r²SCAN+rVV10's structures, and not those methods' own minima or saddles. RPBE has no dispersion term, so can put a state that dispersion binds, as it does a large adsorbed molecule, far too high.", "search": "Paths were searched with the potential PET-MAD (PET-MAD-S 1.6, learned from r²SCAN without spin), with D3(BJ) added. From 12 choices of reacting atoms it relaxed 193 poses with the bonds half made, tried to climb from 32 of them to saddles, and drove the bonds from 20 other starts, and found 40 paths, repeats included. The choices were of these sorts: towards a W atom bonded to one F and eleven W; towards a W atom bonded to ten W; towards a W atom bonded to one F and ten W. A second learned potential made 151 further searches for saddles. The path that is given began as the second potential's proposal. 10 of the lowest paths were then tried in DFT. The record gives one that runs downhill from the gas if there is one, and otherwise the lowest, preferring those without side reactions. Each saddle has a negative curvature in DFT, and was followed down on both sides. A lower path, or another reaction altogether, may exist.", "zero_point_terms": "They are harmonic, from the vibrations of 7 atoms at and around the reacting bonds, with all the others held. Each is for r²SCAN+rVV10's own states, and needn't suit a method whose value is between others.", "warnings": "The optimiser's points go through the program's interface for dynamics, which can warn of a trajectory's energy whenever the search jumps to an unrelated structure. A real change of electronic state at a given structure shows against its single point, and is then listed as a doubt."}, "known_errors": ["This sort of step hasn't been checked against measurements. Where 17 of our saddles' energies from the gas were set against experiments, mostly for small molecules on silicon and metals, r²SCAN+rVV10 was off by 0.38 eV on average (70% of their mean size), and too low in 16. On the same structures the error was 0.30 eV (55%) in rev-vdW-DF2, 0.28 eV (51%) in RPBE.", "In 97 random steps of this kind, searched with one potential, a second search with twice the tries found a path more than 0.1 eV lower, or one with no barrier, in 16, where barriers averaged 0.9 eV. Three slower ones hadn't ended, and neither search can find a mechanism that wasn't among its routes.", "On our structures, mostly of non-metals, VASP's single points repeated 133 of r²SCAN+rVV10's barriers to 0.008 eV on average (1% of their mean size), and 159 reaction energies to 0.012 eV (1%). A finer k-mesh moved such values by under 0.01 eV on average (under 1%), and by 0.17 eV at most.", "Energies are electronic ones, extrapolated to no smearing, with no zero-point, thermal or entropy terms and no spin–orbit coupling. They hold for this slab and coverage, and the slab's size wasn't varied for this case."], "reacting_bonds": {"site_and_mechanism": "towards a W atom bonded to one F and eleven W", "bonds_to_break": ["W65–F69"]}, "outcome": "One saddle was found on the path.", "values": [{"quantity": "barrier", "definition": "The energy of the saddle less that of the surface before the step. The path itself starts 0.09 eV above the latter, and no barrier between those two was calculated.", "eV": {"r²SCAN+rVV10": 0.25, "rev-vdW-DF2": 0.23, "RPBE": 0.31}, "agreement": "The slab's 2 methods with dispersion span 0.02 eV, or 8% of r²SCAN+rVV10's value.", "zero_point_term_to_add_eV": {"r²SCAN+rVV10": 0.01}}, {"quantity": "reverse barrier", "definition": "The energy of the saddle less that of the path's end.", "eV": {"r²SCAN+rVV10": 0.79, "rev-vdW-DF2": 0.77, "RPBE": 0.9}, "agreement": "The slab's 2 methods with dispersion span 0.02 eV, or 3% of r²SCAN+rVV10's value.", "zero_point_term_to_add_eV": {"r²SCAN+rVV10": 0.01}}, {"quantity": "reaction energy", "definition": "The energy of the path's end less that of the surface before the step. It's negative where the step releases energy. The product is the minimum in which this path ends, and may not be the lowest.", "eV": {"r²SCAN+rVV10": -0.54, "rev-vdW-DF2": -0.54, "RPBE": -0.6}, "agreement": "The slab's 2 methods with dispersion agree on the sign, and span 0.00 eV, or 0% of r²SCAN+rVV10's value. RPBE, without dispersion, has the same sign as r²SCAN+rVV10.", "zero_point_term_to_add_eV": {"r²SCAN+rVV10": 0.0}}, {"quantity": "reaction energy to the lowest product found", "definition": "The same equation's energy, to the lowest product of a separate search over sites and conformers, which a learned potential proposed and DFT relaxed. No path to that product was calculated. This case's series take this value. Its route or site, before it relaxed: towards a W atom bonded to ten W. In it W65 is bonded to F67, F71, F68, F70, W60, W55, W56 and W59; F69 is bonded to W63 and W64.", "eV": {"r²SCAN+rVV10": -0.69, "rev-vdW-DF2": -0.63, "RPBE": -0.6}, "agreement": "The slab's 2 methods with dispersion agree on the sign, and span 0.06 eV, or 9% of r²SCAN+rVV10's value. RPBE, without dispersion, has the same sign as r²SCAN+rVV10."}], "rate_constants": {"about": "log₁₀ of rates in s⁻¹ over one saddle at one site, by harmonic transition-state theory. Each takes its method's energies, and r²SCAN+rVV10's quantum vibrations of the atoms that the zero-point terms cover, with those under 50 cm⁻¹ raised to that. The spread is that of the methods with dispersion. It isn't the whole error, since tunnelling, other paths, anharmonic motion and the other atoms' entropy are left out. None is given where a barrier is too low for the theory, or from a molecule that the method binds by under 3kT. They haven't been checked against measurements, and aren't rates of growth or etching.", "tables": [{"of": "From the surface before the step over the saddle.", "rates": [{"celsius": 100, "log10_per_second": {"r²SCAN+rVV10": 8.6, "rev-vdW-DF2": 8.9, "RPBE": 7.9}, "spread_in_decades": 0.3}, {"celsius": 200, "log10_per_second": {"r²SCAN+rVV10": 9.3, "rev-vdW-DF2": 9.6, "RPBE": 8.8}, "spread_in_decades": 0.3}, {"celsius": 300, "log10_per_second": {"r²SCAN+rVV10": 9.8, "rev-vdW-DF2": 10.0, "RPBE": 9.4}, "spread_in_decades": 0.2}, {"celsius": 400, "log10_per_second": {"r²SCAN+rVV10": 10.2, "rev-vdW-DF2": 10.3, "RPBE": 9.8}, "spread_in_decades": 0.1}]}, {"of": "Backwards from the path's end over the saddle.", "rates": [{"celsius": 100, "log10_per_second": {"r²SCAN+rVV10": 1.0, "rev-vdW-DF2": 1.3, "RPBE": -0.5}, "spread_in_decades": 0.3}, {"celsius": 200, "log10_per_second": {"r²SCAN+rVV10": 3.2, "rev-vdW-DF2": 3.5, "RPBE": 2.1}, "spread_in_decades": 0.3}, {"celsius": 300, "log10_per_second": {"r²SCAN+rVV10": 4.7, "rev-vdW-DF2": 4.9, "RPBE": 3.7}, "spread_in_decades": 0.2}, {"celsius": 400, "log10_per_second": {"r²SCAN+rVV10": 5.8, "rev-vdW-DF2": 5.9, "RPBE": 4.9}, "spread_in_decades": 0.1}]}]}, "states": {"about": "All of these are r²SCAN+rVV10's, unless a key names another method. An atom's number is its place in the cell, and a bonded neighbour is any atom within about 1.3 times the sum of the covalent radii, which at a saddle can be a mere contact. Energies count from the surface before the step, with any arriving gas far away. An imaginary wavenumber is from DFT's curvature along a direction that the optimiser's model gave, so its size is a lower limit. A d band's centre is taken from 10 eV below the Fermi level to 5 eV above. The dipole is the whole cell's, and is positive where its positive end is on top.", "in_order": [{"state": "the surface before the step", "is": "a minimum", "energy_eV": 0.0, "lengths_Å": {"W65–F69": 1.98}, "bonded_neighbours_Å": {"W65": "F67 1.91, F69 1.98, F70 1.98, F71 1.99, F68 2.00, W55 2.65, W60 2.65, W56 2.92, W59 2.93", "F69": "W65 1.98, W60 2.21"}, "bader_charges_e": {"W65": 2.03, "F69": -0.69}, "work_function_eV": 5.78, "d_band_centres_from_the_fermi_level_eV": {"W65": -0.53}, "dipole_e_Å": -0.43}, {"state": "the path's start", "is": "a minimum", "energy_eV": 0.09, "lengths_Å": {"W65–F69": 1.87}, "other_bonds_since_the_reactants": "W55–W65 and W60–F69 parted"}, {"state": "the saddle", "is": "a saddle", "energy_eV": 0.25, "lengths_Å": {"W65–F69": 2.0}, "imaginary_wavenumber_per_cm": 112, "bonded_neighbours_Å": {"W65": "F67 1.86, F69 2.00, F71 2.01, F70 2.06, F68 2.15, W60 2.45, W59 3.10, W55 3.17, W56 3.24", "F69": "W65 2.00"}, "bader_charges_e": {"W65": 1.91, "F69": -0.7}, "work_function_eV": 5.29, "dipole_e_Å": -0.13, "other_bonds_since_the_reactants": "W60–F69 parted"}, {"state": "the path's end", "is": "a minimum", "energy_eV": -0.54, "lengths_Å": {"W65–F69": 3.71}, "bonded_neighbours_Å": {"W65": "F67 1.85, F71 1.97, F68 1.97, F70 1.99, W60 2.50, W55 2.93, W56 3.05, W59 3.08", "F69": "W64 1.89"}, "bader_charges_e": {"W65": 1.68, "F69": -0.66}, "work_function_eV": 5.08, "dipole_e_Å": 0.0, "other_bonds_since_the_reactants": "W63–F66 and W64–F69 formed, and W60–F69 parted"}]}, "structures": {"about": "Positions in Å of the reacting groups and the atoms that hold them, with the vacuum along +z. The slab is periodic in its plane, so two bonded atoms may be printed a cell apart. The minima and saddles are r²SCAN+rVV10's.", "the path's start": "W64 12.79 2.57 12.63; W65 9.50 1.83 14.93; F69 11.11 2.07 15.83", "the saddle": "W64 12.77 2.55 12.72; W65 9.70 1.81 14.83; F69 11.62 2.33 15.07", "the path's end": "W64 12.74 2.64 12.86; W65 9.33 1.60 14.78; F69 12.94 2.42 14.72"}, "run_times": ["search for the lowest product with the learned potential PET-MAD and D3(BJ), 2 runs (71 atoms): 280 to 350 s each on 16 vCPUs (AMD EPYC, Intel Xeon).", "first guesses at the step's saddles with the learned potential PET-MAD and D3(BJ), 2 runs (71 atoms): 224 to 348 s each on 16 vCPUs (AMD EPYC).", "relaxations with a learned potential, and not DFT, 2 runs (71 atoms): 20 to 52 s each on one shared H100.", "checks of the proposed structures with the learned potential PET-MAD and D3(BJ), 3 runs (71 atoms): 28 to 92 s each on 8 vCPUs (AMD EPYC, Intel Xeon).", "r²SCAN+rVV10 relaxation in our DFT code, with the learned potential PET-MAD choosing the steps, 10 runs (64 to 71 atoms): 151 to 4,256 s each on 16 vCPUs (AMD EPYC, Intel Xeon, Intel Xeon 6975P-C).", "r²SCAN+rVV10 single point in our DFT code, with a search for lower electronic states, 13 runs (64 to 71 atoms): 565 to 2,104 s each on 16 vCPUs (AMD EPYC, AMD EPYC 9755, Intel Xeon, Intel Xeon 6975P-C).", "r²SCAN+rVV10 relaxation of a molecule in our DFT code, with the learned potential PET-MAD choosing the steps (7 atoms): 19 s on 8 vCPUs (AMD EPYC).", "r²SCAN+rVV10 single point of a molecule in our DFT code, with a search for lower electronic states (7 atoms): 31 s on 8 vCPUs (AMD EPYC).", "search for the step's paths with the learned potential PET-MAD and D3(BJ) (71 atoms): 1,235 s on 16 vCPUs (Intel Xeon).", "searches for saddles and their ends with a learned potential, and not DFT, 3 runs (71 atoms): 20 to 113 s each on one shared H100.", "turning groups about their bonds, with no energies: 3 s on 4 vCPUs (AMD EPYC).", "r²SCAN+rVV10 search for saddles and their ends in our DFT code, with the learned potential PET-MAD choosing the steps (71 atoms): 5,943 s on 16 vCPUs (AMD EPYC).", "rev-vdW-DF2 single point in our DFT code, with a search for lower electronic states, 2 runs (71 atoms): 318 to 449 s each on 16 vCPUs (AMD EPYC, Intel Xeon).", "RPBE single point in our DFT code, with a search for lower electronic states, 2 runs (71 atoms): 283 to 914 s each on 16 vCPUs (AMD EPYC, Intel Xeon).", "rev-vdW-DF2 single points on 2 structures in our DFT code, with a search for lower electronic states (71 atoms): 638 s on 16 vCPUs (AMD EPYC).", "RPBE single points on 2 structures in our DFT code, with a search for lower electronic states (71 atoms): 728 s on 16 vCPUs (AMD EPYC).", "r²SCAN+rVV10 force constants by finite differences in our DFT code, 3 runs (71 atoms): 1,988 to 3,710 s each on 16 vCPUs (AMD EPYC, Intel Xeon)."]}